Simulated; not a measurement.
{"formula": "AgRu(PO4)2", "space_group": "C2/m", "property": "altermagnetism and spin splitting", "method": {"name": "r²SCAN", "program": "dft", "known_error": "Its classing of a given order agreed with a second analysis for all 137 antiferromagnets in our tests, so it is as sure as the calculated order and structure."}, "notes": ["These values belong to the calculated collinear order, which may well not be the real one, and another order would have others.", "In the calculated order, spins are opposed in half of the Ru–Ru pairs at 4.78 Å and in all at 5.21 Å. The real crystal's pattern can be another.", "The remaining notes are on the crystal's structure and ground state.", "Without a U, r²SCAN can turn an insulating oxide or halide with moments into a metal.", "r²SCAN can give a metal moments that are too large, or that the real one lacks, and can choose the wrong order."], "caution": "The crystal's structure or ground state is in some doubt; see the notes after the results.", "structure": {"cell": {"a": 8.027, "b": 5.21, "c": 7.206, "beta": 93.24}, "sites": [["Ag", "2a", 0, 0, 0], ["Ru", "2c", 0, 0, 0.5], ["P", "4i", 0.3445, 0, 0.2825], ["O", "4i", 0.2331, 0, 0.4507], ["O", "4i", 0.2575, 0, 0.0941], ["O", "8j", 0.0403, 0.2583, 0.6966]], "relaxed_in": "r²SCAN", "starting_structure": "a calculated one, made by putting other elements into a structure from the Materials Project or the Crystallography Open Database and relaxing it with the learned potential PET-OMat"}, "values": {"is_altermagnet": false, "largest_spin_moment_within_a_sphere_μB": 1.29}, "ground_state": {"method": "r²SCAN", "program": "dft", "energy_above_hull_meV_per_atom": 11, "magnetic_order": "antiferromagnetic"}, "notes_on_the_results": {"notes": ["It isn't an altermagnet, since a translation takes one spin's atoms to the other's, which makes the two spins' bands the same at every k-point. None of the orders that were searched is one.", "The remaining notes are on the crystal's structure and ground state.", "The ground state leaves out spin–orbit coupling, which is strong on Ru, and can change or remove the moments, and with them the order and any gap."]}}